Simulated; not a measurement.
{"formula": "Zr4Co4Ge7", "space_group": "I4/mmm", "property": "surface energy and work function", "of": {"face": "(1 1 0)", "terminations": ["2 Ge, with Ge at 0.09 Å beneath it as cut", "2 Ge, with Zr at 0.14 Å beneath it as cut"]}, "method": {"name": "r²SCAN on a slab", "program": "dft"}, "notes": ["The slab's two sides differ, so its energy and stress are their means, and any pair of numbers is in the order of the terminations.", "The slab is bare and stoichiometric. A learned potential (PET-OMat) chose its cut and starting positions, from which r²SCAN relaxed it, with its middle held."], "caution": "Some of these results are doubtful; see the notes after them.", "values": {"mean_surface_energy_J_per_m2": null, "work_function_eV": null}, "structure": {"cell": {"a": 13.169, "c": 5.237}, "sites": [["Zr", "8h", 0.361, 0.361, 0], ["Zr", "8i", 0.1967, 0, 0], ["Co", "16k", 0.1477, 0.6477, 0.25], ["Ge", "4e", 0, 0, 0.2503], ["Ge", "8h", 0.2082, 0.2082, 0], ["Ge", "8i", 0.4065, 0, 0], ["Ge", "8j", 0.2069, 0.5, 0]], "relaxed_in": "r²SCAN", "starting_structure": "a calculated one from the Materials Project", "slab": {"atoms": 60, "thickness_A": 18.6, "surface_cell": {"a": 5.24, "b": 9.67, "gamma": 74.3}}}, "ground_state": {"method": "r²SCAN", "program": "dft", "energy_above_hull_meV_per_atom": 0, "magnetic_order": "antiferromagnetic"}, "notes_on_the_results": {"notes": ["Those differ slightly, which adds to the error of any difference between the runs, and can by itself fail a check.", "The slab, or the cell that it's set against, may not have kept the crystal's state of spins and orbitals. So its figures are unreliable, and none is given as a value.", "The cut breaks 16.4 Co–Ge (2.45 to 2.47 Å), 16.4 Zr–Co (3.10 to 3.11 Å) and 14.4 Zr–Ge (2.75 to 2.92 Å) bonds per nm², for the two new faces together.", "The remaining notes are on the crystal's structure and ground state.", "DFT often gives a metal weak moments that the real one lacks, so this one's may not be real."], "on_the_method": {"known_error": "None applies, since it gives no value."}}, "run_times": {"this_property": ["The learned potential PET-OMat, first guess at the structure, which DFT may not use (30 atoms): 7 s on 4 vCPUs (AMD EPYC).", "The learned potential PET-OMat, screening and relaxations of candidate slabs, 3 runs (at most 96 atoms): from 51 s to 91 s (both of those: 1 face) on 16 vCPUs, summing to 3.5 min.", "r²SCAN relaxation in a fixed cell, with its SCF unconverged (60 atoms, 21 k-points, spin-polarised, cell with vacuum, 3 steps): 2.6 h on 16 vCPUs (Intel Xeon).", "r²SCAN relaxation in a fixed cell (60 atoms, 21 k-points, spin-polarised, cell with vacuum, 7 steps): 4.4 h on 32 vCPUs (Intel Xeon).", "r²SCAN single point, 9 runs (spin-polarised): from 7.3 min (30 atoms, 504 k-points) to 39 min (90 atoms, 36 k-points, cell with vacuum) on 16 vCPUs (Intel Xeon), summing to 2.9 h.", "r²SCAN relaxation in a fixed cell, 3 runs (spin-polarised, cell with vacuum): from 11 min (60 atoms, 28 k-points, 7 steps) to 37 min (60 atoms, 28 k-points, 6 steps) on 16 vCPUs (Intel Xeon), summing to 66 min.", "r²SCAN relaxation in a fixed cell, 2 runs (90 atoms, 16 k-points, spin-polarised, cell with vacuum, 7 steps): 26 to 70 min each on 32 vCPUs (Intel Xeon).", "Together these used 297 vCPU-hours.", "These runs were for 6 cuts of its faces together."]}}